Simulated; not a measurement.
{"material": "amorphous C₈₆H₁₄ at 2.165 g/cm³", "family": "covalent amorphous films", "design": {"base": "C", "second": "H", "second_percent": 14, "third": null, "third_percent": 0, "fourth": null, "fourth_percent": 0, "packing": 68}, "nominal_atomic_percent": {"C": 86.0, "H": 14.0}, "method": "One cell of this glass, which learned potentials quenched from the melt and DFT then relaxed. One cell's values scatter about the glass's. Springs hindered gas molecules from forming while it was hot, and where there is Si they also hinder any O from bonding to C or H. The density is an input. So fast a quench leaves far more dangling bonds than a real film has, and the composition may really crystallise or unmix. VASP then calculated the cells in r²SCAN+rVV10 at one k-point, without spin. A cell counts as relaxed if no force is over 0.15 eV/Å. A learned potential proposes how the ions follow a strain or a field, and directions in which it slides are pinned. That can leave one cell's modulus a fifth too high. The moduli are Voigt's averages, an upper bound. Neighbours are counted within 0.4 Å of the sum of their covalent radii but not across four-membered rings, and their means are over the atoms other than hydrogen. The mean bond length averages each kind of bond's median, and leaves out bonds to hydrogen. The formation energy is from the elements' crystals and molecules, whose runs had their own cutoff and k-meshes, with no correction. The electrons' responses are plain r²SCAN's. The spectrum is of independent electrons on a finer mesh, with the empty bands raised by HSE06's shift. The index is at 633 nm, from ε∞ in a finite field, with that spectrum's dispersion. A defect's absorption can pull a cell's index below √ε∞.", "check_against_measurements": {"summary": "Against measurements on deposited films, at their measured densities, this method's mean error, and its root-mean-square error in a change, were: Young's modulus 15% high and 31% (9 cases, and 4 with no value); index 31% high and 76% (10 cases, and 7 with no value); dielectric constant κ 4% low and 23% (13 cases, and 1 with no value). Over amorphous materials of all sorts, they were 1% high and 2% for 50 bond lengths, and 1% high and 13% for 53 coordination numbers. The index did no better than predicting no change. No formation energy or thermal conductivity was compared.", "properties": {"Young's modulus": {"bar": "missed, with an error in a change of 31%, against a bar of 22% and 143% for predicting no change", "least_change_taken_as_resolved": "37%"}, "dielectric constant κ": {"bar": "missed, with an error in a change of 23%, against a bar of 15% and 40% for predicting no change", "least_change_taken_as_resolved": "27%"}, "mean bond length": {"bar": "missed, with an error in a change of 2.7% among films, against a bar of 2% and 22% for predicting no change", "least_change_taken_as_resolved": "4%"}, "mean coordination number": {"bar": "missed, with an error in a change of 13% (15% among films), against a bar of 10% and 69% for predicting no change", "least_change_taken_as_resolved": "17%"}}, "failed": {"refractive index": "an error in a change of 76%, against a bar of 3.5% and 18% for predicting no change"}}, "atoms_in_the_cell": {"C": 98, "H": 16}, "density_g_per_cm3": 2.165, "youngs_modulus_gpa": 230.923, "mean_coordination": 3.184, "mean_bond_length_angstrom": 1.445, "formation_energy_ev_per_atom": 0.406, "pressure_gpa": 2.11, "bulk_modulus_gpa": 145.999, "shear_modulus_gpa": 93.386, "failures": [], "structure_from_the_learned_potential": {"cubic_cell_side_angstrom": 9.709, "positions_angstrom": {"C": [[2.241, 3.71, 9.609], [8.365, 8.132, 1.787], [7.484, 2.147, 1.489], [6.696, 9.319, 8.006], [9.151, 9.006, 7.955], [6.161, 7.067, 8.648], [4.055, 5.066, 7.078], [1.861, 8.64, 7.908], [3.499, 6.884, 3.126], [5.665, 7.979, 4.044], [2.356, 7.468, 2.33], [9.266, 3.051, 0.061], [3.29, 1.87, 2.373], [4.011, 5.489, 8.689], [6.484, 1.679, 4.828], [2.007, 1.888, 5.048], [1.535, 6.027, 8.821], [2.044, 0.662, 4.035], [8.859, 1.023, 4.133], [4.853, 1.531, 8.499], [5.605, 8.387, 8.303], [4.784, 2.059, 0.024], [1.831, 2.387, 0.365], [9.658, 4.271, 9.3], [4.919, 4.648, 3.898], [5.896, 1.989, 7.618], [6.108, 9.068, 1.383], [7.1, 3.747, 3.471], [2.82, 3.144, 2.995], [7.475, 9.272, 1.397], [0.636, 9.405, 1.125], [5.838, 4.359, 2.858], [6.113, 3.429, 7.226], [5.02, 0.264, 1.867], [7.295, 3.55, 6.259], [6.87, 1.004, 7.579], [3.18, 0.76, 6.963], [8.541, 5.125, 9.258], [0.558, 8.153, 8.137], [2.141, 3.111, 4.218], [9.155, 2.29, 3.384], [2.857, 6.558, 8.696], [7.676, 0.895, 4.809], [4.242, 8.74, 8.274], [0.562, 4.276, 5.705], [0.904, 1.936, 5.984], [8.17, 0.815, 1.212], [1.107, 9.506, 4.001], [0.025, 3.021, 6.112], [4.377, 7.928, 3.397], [7.86, 8.559, 8.197], [3.384, 0.776, 3.455], [5.278, 4.007, 5.117], [7.608, 7.254, 8.608], [7.905, 2.74, 2.756], [5.423, 4.693, 1.531], [3.037, 7.919, 8.315], [9.288, 0.568, 7.403], [4.011, 4.575, 1.336], [6.059, 9.094, 4.755], [4.104, 0.416, 7.933], [0.993, 7.182, 2.127], [4.131, 1.407, 1.173], [7.874, 7.33, 2.762], [7.813, 3.064, 0.301], [1.275, 4.636, 9.151], [8.713, 6.42, 8.808], [5.486, 0.75, 4.824], [0.368, 6.849, 8.59], [6.762, 7.046, 3.667], [3.26, 4.375, 2.558], [9.507, 9.46, 4.199], [3.585, 5.397, 3.639], [3.515, 4.426, 0.054], [0.113, 8.185, 1.623], [8.447, 2.705, 6.631], [6.159, 5.059, 0.368], [8.206, 1.446, 7.205], [7.448, 4.536, 0.16], [7.413, 9.255, 5.027], [2.006, 9.669, 1.247], [3.94, 9.218, 2.688], [2.758, 5.25, 4.877], [3.106, 5.623, 6.236], [5.463, 5.948, 9.131], [3.287, 1.484, 5.726], [0.439, 2.068, 0.404], [6.538, 3.179, 4.895], [8.607, 8.419, 4.851], [2.618, 1.306, 1.071], [1.951, 0.12, 7.18], [2.768, 8.756, 1.926], [4.139, 1.113, 4.724], [5.014, 4.169, 6.478], [9.519, 0.828, 0.882], [8.25, 7.11, 4.136], [0.803, 0.866, 6.838], [1.682, 4.313, 4.875]], "H": [[7.328, 2.565, 9.16], [9.054, 8.154, 5.816], [6.308, 3.99, 8.137], [6.424, 6.037, 3.543], [7.58, 4.603, 6.173], [0.565, 6.25, 2.475], [9.492, 3.07, 4.058], [5.534, 0.884, 2.605], [0.19, 5.193, 6.147], [8.699, 6.203, 4.526], [6.411, 2.028, 1.508], [7.792, 4.549, 3.776], [0.242, 2.11, 2.668], [2.305, 6.168, 6.701], [5.434, 2.89, 0.2], [5.827, 8.022, 1.369]]}}, "structure_relaxed_by_dft": {"cubic_cell_side_angstrom": 9.709, "positions_angstrom": {"C": [[2.231, 3.681, 9.602], [8.343, 8.106, 1.824], [7.458, 2.108, 1.463], [6.691, 9.288, 7.96], [9.157, 8.988, 7.934], [6.163, 7.052, 8.636], [4.077, 5.057, 7.07], [1.868, 8.616, 7.884], [3.507, 6.893, 3.164], [5.659, 7.993, 4.115], [2.351, 7.468, 2.374], [9.258, 3.036, 0.063], [3.283, 1.883, 2.38], [4.01, 5.46, 8.667], [6.507, 1.724, 4.802], [2.038, 1.934, 5.095], [1.549, 6.014, 8.837], [2.054, 0.718, 4.093], [8.887, 1.064, 4.019], [4.86, 1.516, 8.511], [5.607, 8.359, 8.273], [4.791, 2.041, 0.037], [1.822, 2.36, 0.354], [9.661, 4.264, 9.333], [4.917, 4.659, 3.898], [5.906, 1.971, 7.624], [6.078, 9.038, 1.357], [7.103, 3.757, 3.432], [2.816, 3.169, 2.999], [7.448, 9.225, 1.383], [0.628, 9.376, 1.129], [5.823, 4.346, 2.831], [6.124, 3.417, 7.218], [5.008, 0.254, 1.881], [7.304, 3.563, 6.249], [6.867, 0.974, 7.55], [3.2, 0.754, 6.972], [8.547, 5.128, 9.306], [0.566, 8.135, 8.123], [2.143, 3.156, 4.237], [9.204, 2.341, 3.325], [2.868, 6.532, 8.694], [7.703, 0.943, 4.714], [4.238, 8.712, 8.259], [0.487, 4.309, 5.662], [0.934, 1.982, 6.031], [8.144, 0.777, 1.186], [1.144, 9.526, 4.054], [0.02, 3.033, 6.125], [4.375, 7.944, 3.454], [7.868, 8.539, 8.167], [3.391, 0.808, 3.479], [5.3, 4.044, 5.102], [7.618, 7.245, 8.609], [7.91, 2.724, 2.727], [5.419, 4.736, 1.526], [3.048, 7.895, 8.285], [9.292, 0.558, 7.393], [3.986, 4.609, 1.322], [6.085, 9.132, 4.763], [4.111, 0.402, 7.947], [0.993, 7.158, 2.148], [4.132, 1.403, 1.186], [7.853, 7.297, 2.795], [7.797, 3.05, 0.3], [1.275, 4.626, 9.167], [8.726, 6.417, 8.826], [5.518, 0.785, 4.84], [0.376, 6.834, 8.598], [6.761, 7.048, 3.756], [3.243, 4.397, 2.545], [9.538, 9.478, 4.141], [3.591, 5.408, 3.642], [3.507, 4.418, 0.05], [0.108, 8.164, 1.652], [8.447, 2.698, 6.623], [6.156, 5.077, 0.381], [8.202, 1.422, 7.17], [7.449, 4.524, 0.169], [7.449, 9.31, 4.999], [1.994, 9.663, 1.269], [3.935, 9.23, 2.728], [2.738, 5.262, 4.883], [3.062, 5.565, 6.239], [5.465, 5.927, 9.106], [3.329, 1.517, 5.755], [0.425, 2.03, 0.378], [6.563, 3.225, 4.878], [8.633, 8.456, 4.832], [2.61, 1.293, 1.083], [1.958, 0.1, 7.158], [2.757, 8.759, 1.978], [4.164, 1.135, 4.743], [5.038, 4.199, 6.482], [9.494, 0.794, 0.855], [8.243, 7.118, 4.188], [0.815, 0.874, 6.843], [1.613, 4.357, 4.851]], "H": [[7.321, 2.565, 9.147], [9.097, 8.219, 5.798], [6.354, 3.955, 8.14], [6.424, 6.031, 3.696], [7.591, 4.621, 6.21], [0.575, 6.208, 2.471], [9.498, 3.127, 4.013], [5.553, 0.86, 2.603], [0.118, 5.211, 6.145], [8.704, 6.225, 4.606], [6.382, 2.006, 1.494], [7.799, 4.583, 3.666], [0.307, 2.219, 2.609], [2.186, 5.923, 6.76], [5.387, 2.922, 0.187], [5.768, 7.997, 1.308]]}}, "run_times": ["melt and quenches on learned NEPs in LAMMPS, and an anneal on PET-MAD-S 1.6, 6 runs (113 to 114 atoms): 3,423 to 3,689 s each on 4 vCPUs (Intel Xeon).", "r²SCAN+rVV10 relaxation in VASP, 4 runs (113 to 114 atoms): 318 to 892 s each on 16 vCPUs (AMD EPYC, Intel Xeon).", "r²SCAN response to a field in VASP (113 atoms): 1,201 s on 16 vCPUs (Intel Xeon).", "r²SCAN+rVV10 force constants in VASP (113 atoms): 445 s on 16 vCPUs (Intel Xeon).", "r²SCAN+rVV10 elastic constants in VASP, 4 runs (113 to 114 atoms): 475 to 1,004 s each on 16 vCPUs (AMD EPYC, Intel Xeon).", "HSE06 levels in VASP, 3 runs (113 to 114 atoms): 48 to 90 s each on 16 vCPUs (AMD EPYC, Intel Xeon).", "r²SCAN optical spectrum in VASP, 3 runs (113 to 114 atoms): 226 to 279 s each on 16 vCPUs (Intel Xeon).", "r²SCAN response to a field in VASP, with no result, 2 runs: 42 to 1,676 s each on 16 vCPUs (AMD EPYC, Intel Xeon)."]}